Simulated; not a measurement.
{"formula": "Y3SbAs2", "space_group": "Immm", "property": "Mössbauer parameters", "of": {"nucleus": "121Sb"}, "method": {"name": "r²SCAN+rVV10", "program": "dft", "known_error": "In our tests its isomer shifts missed 16 measured ones by 0.5 mm/s on average, and its quadrupole couplings missed 83 measured ones of various elements, three of them Sb's, by 10% in the median."}, "notes": ["The parameters are for atoms at rest. Velocities are for the γ ray of 37.13 keV. The coupling is eQVzz, for the ground level's tabulated quadrupole moment Q of −543 mb (Stone, IAEA, INDC(NDS)-0833, 2021).", "The isomer shift is against InSb, from the density at the nucleus by a straight line that is fitted to the measured shifts of 16 sites. In our tests that line put InSb itself at +0.47 mm/s, and not at zero. How well it ranks similar crystals hasn't been tested.", "Spin–orbit coupling is left out, which can move the gradients at and beside Sb. In our tests it moved some heavy elements' by next to nothing, and Bi's in Bi₂Se₃ by over half."], "caution": "Some of these results are doubtful; see the notes after them.", "structure": {"cell": {"a": 4.175, "b": 5.956, "c": 12.614}, "sites": [["Y", "2a", 0, 0, 0], ["Y", "4i", 0, 0, 0.3229], ["Sb", "2d", 0.5, 0, 0.5], ["As", "4j", 0.5, 0, 0.1646]], "relaxed_in": "r²SCAN+rVV10", "starting_structure": "a calculated one from the Alexandria database"}, "values": {"sites": {"Sb": {"isomer_shift_mm_per_s": 1.43, "quadrupole_coupling_mm_per_s": 1.19, "Vzz_1e21_V_per_m2": -2.7, "asymmetry": 0.39, "Vzz_axis": "along b (towards a neighbouring Y)"}}}, "ground_state": {"method": "r²SCAN+rVV10", "program": "dft", "energy_above_hull_meV_per_atom": 31, "magnetic_order": "none"}, "notes_on_the_results": {"notes": ["At Sb, a coarser mesh of k-points changes the quadrupole coupling by 0.07 mm/s.", "By Löwdin's projections, Sb's valence shell holds 1.50 s and 3.99 p electrons, of which the p orbital along the axis of Vzz holds 1.33 electrons, and the two across it 1.33 each on average. These counts move charge from anions to cations, so they compare only between sites with like neighbours, and to about 0.03 electron. In our tests an imbalance of under 0.2 electron followed the gradient poorly. In a few test crystals an s electron was worth about −19 mm/s of shift, and a p electron +1."]}, "run_times": {"this_property": ["r²SCAN+rVV10 single point with electric field gradients, 2 runs (6 atoms): 5 s (1,125 k-points) and 8 s (2,560 k-points) on 16 vCPUs (AMD EPYC).", "r²SCAN+rVV10 single point (6 atoms, 560 k-points): 16 s on 4 vCPUs (AMD EPYC).", "Together these used 4.5 vCPU-minutes."]}}